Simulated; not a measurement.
{"formula": "Ba2RhOF6", "space_group": "Cc", "property": "electronic permittivity and Born charges", "method": {"name": "HSE06 perturbation theory, with the ions held, on the structure from r²SCAN, in its magnetic order", "program": "dft", "known_error": "In our tests of HSE06 on 15 magnetic insulators, beside four in which it gave no value or didn't finish, the electronic permittivity was typically 6% from the measured one, and no crystal's mean error was much over 10%, except in two compounds of Eu, whose values were 20 and 51% too high."}, "notes": ["The indices and the reflectance, at normal incidence, hold well below the gap and above the vibrations, and the polarisability is by Clausius and Mossotti's relation. A single permittivity is a mean over directions, and the single index and the reflectance follow from the mean electronic permittivity. The principal indices are listed lowest first, and the birefringence is their spread.", "Tensors have x along a and y in the plane of a and b, and a Born tensor is that of the atom at its site's listed position, with a row for each direction of the field. An element's sites are numbered in the structure's order.", "The structure's stability wasn't tested in HSE06.", "The remaining notes are on the crystal's structure and ground state.", "r²SCAN can choose the wrong magnetic order, or give one to a crystal that really has none."], "caution": "Some of these results are doubtful; see the notes after them.", "structure": {"cell": {"a": 11.445, "b": 9.377, "c": 7.035, "beta": 125.48}, "sites": [["Ba", "4a", 0, 0.1208, 0], ["Ba", "4a", 0.2022, 0.3291, 0.6559], ["Rh", "4a", 0.3762, 0.003, 0.5402], ["O", "4a", 0.368, 0.0738, 0.783], ["F", "4a", 0.0026, 0.1479, 0.3754], ["F", "4a", 0.0635, 0.4082, 0.1753], ["F", "4a", 0.1863, 0.089, 0.8893], ["F", "4a", 0.2796, 0.185, 0.3779], ["F", "4a", 0.318, 0.4619, 0.0504], ["F", "4a", 0.4762, 0.1721, 0.2089]], "relaxed_in": "r²SCAN", "starting_structure": "a guess, made by putting other elements into another crystal's structure, and relaxing or resizing it with learned potentials"}, "values": {"electronic_permittivity": 7.99, "refractive_index": 2.83, "principal_refractive_indices": [1.616, 1.637, 4.323], "birefringence": 2.706, "reflectance_below_the_gap": 0.228, "electronic_polarisability_Å3_per_formula_unit": 25.7, "electronic_permittivity_tensor": [[8.01, 0, -7.59], [0, 2.68, 0], [-7.59, 0, 13.3]], "born_charges_e": [{"site": "Ba1", "mean": 2.71, "tensor": [[2.56, -0.27, -0.17], [-0.18, 2.81, 0.03], [0.01, 0.14, 2.76]]}, {"site": "Ba2", "mean": 2.79, "tensor": [[2.8, -0.34, 0.08], [-0.17, 2.8, 0.06], [-0.01, 0.46, 2.78]]}, {"site": "Rh", "mean": -2.54, "tensor": [[-3.18, 4.22, 7.01], [0.28, 2.54, -0.34], [8.51, -5.95, -6.98]]}, {"site": "O", "mean": 2.77, "tensor": [[3.56, 0.53, -4.14], [0.04, -0.59, 0.06], [-5.79, -0.55, 5.34]]}, {"site": "F1", "mean": -1.32, "tensor": [[-1.15, -0.38, -0.05], [-0.09, -1.47, -0.05], [-0.23, 0.31, -1.33]]}, {"site": "F2", "mean": -0.72, "tensor": [[-1.76, 1.14, -1.44], [0.3, -0.99, 0.23], [0.33, -0.9, 0.6]]}, {"site": "F3", "mean": -0.67, "tensor": [[-0.39, 0.04, -0.4], [0.42, -0.89, 0.21], [-1.98, 0.7, -0.73]]}, {"site": "F4", "mean": -0.91, "tensor": [[-0.84, 0.37, -0.58], [0.17, -1.48, 0.3], [-0.28, 0.04, -0.42]]}, {"site": "F5", "mean": -1.34, "tensor": [[-1.24, 0.08, 0.04], [0.09, -1.26, -0.19], [0.12, -0.18, -1.53]]}, {"site": "F6", "mean": -0.77, "tensor": [[-0.36, 0.19, -0.34], [-0.19, -1.45, -0.62], [-0.69, -1.2, -0.49]]}]}, "ground_state": {"method": "r²SCAN", "program": "dft", "energy_above_hull_meV_per_atom": 3, "magnetic_order": "antiferromagnetic"}, "notes_on_the_results": {"notes": ["Those differ slightly, which adds to the error of any difference between the runs, and can by itself fail a check.", "The field's first k-mesh was too coarse, so HSE06's response is from a finer one.", "Where the gap without exact exchange is narrow or closed, as it is here, HSE06's electronic permittivity can be far off.", "In HSE06, a Born charge on O is over +5 e in one direction, as in very few of our runs. So the electrons may be near an instability, and these values far off.", "The remaining notes are on the crystal's structure and ground state.", "In r²SCAN, a gap as narrow as this crystal's is often half the real one, or less."]}, "run_times": {"this_property": ["HSE06 single point (20 atoms, 3×3×3 k-mesh, spin-polarised): 2.1 min on 16 vCPUs (Intel Xeon).", "HSE06 DFPT permittivity and Born charges with their ground state (20 atoms, 3×3×3 k-mesh, spin-polarised): 65 min on 32 vCPUs (Intel Xeon).", "PBEsol single point (20 atoms, 32 k-points, spin-polarised): 21 s on 4 vCPUs (AMD EPYC).", "PBEsol single point (20 atoms, 140 k-points, spin-polarised): 34 s on 16 vCPUs (AMD EPYC).", "PBEsol single point with band energies, 6 runs (20 atoms, 140 k-points, spin-polarised): from 25 s (bands at 15 k-points) to 2.5 min (bands at 83 k-points) on 16 vCPUs, summing to 7.4 min.", "HSE06 DFPT permittivity and Born charges with their ground state (20 atoms, 96 k-points, further k-points of its own for the field's response, spin-polarised): 58 min on 32 vCPUs (AMD EPYC).", "Together these used 68 vCPU-hours."]}}